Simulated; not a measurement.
{"formula": "Ca2Pt2Si", "space_group": "C2/c", "property": "Bader charges", "method": {"name": "r²SCAN, with Bader's analysis of the density", "program": "our DFT code", "known_error": "In our tests on over 100 crystals, our DFT code's and VASP's mean charges of an element differed by 0.01 e in the median, and by about 0.3 e at most, in perchlorates, where our DFT code's match a calculation with all the electrons."}, "notes": ["A Bader charge is not an oxidation state: in a salt it's usually smaller, and in an alloy it also counts how the atoms share the space.", "Our own script averages the atoms' charges, and gives any maximum of the density on a bond between two like atoms of a non-metal or metalloid to those atoms.", "Electrons between the atoms, as in an electride, count as an atom's unless the density has a maximum there.", "The values leave out spin–orbit coupling."], "structure": {"cell": {"a": 9.558, "b": 5.687, "c": 7.744, "beta": 101.08}, "sites": [["Ca", "8f", 0.1532, 0.1245, 0.1529], ["Pt", "8f", 0.1244, 0.367, 0.5037], ["Si", "4e", 0, 0.5963, 0.25]], "relaxed_in": "r²SCAN", "starting_structure": "a calculated one from the Open Quantum Materials Database"}, "values": {"mean_charges_e": {"Ca": 1.39, "Pt": -1.57, "Si": 0.36}, "mean_basin_volumes_Å3": {"Ca": 13.8, "Pt": 28.4, "Si": 19.0}}, "ground_state": {"method": "r²SCAN", "program": "our DFT code", "energy_above_hull_meV_per_atom": 0, "magnetic_order": "none"}, "run_times": {"this_property": ["Our DFT code, r²SCAN single point with Bader charges (10 atoms, 480 k-points): 15 s on 16 vCPUs (AMD EPYC)."]}}